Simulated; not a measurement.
{"formula": "Ba3Lu4O9", "space_group": "R32", "property": "Seebeck coefficient against doping and temperature", "of": {"carriers": "holes"}, "method": {"name": "Boltzmann equation at a constant relaxation time, on HSE06's bands with spin–orbit coupling, as our own script fitted them to its levels and r²SCAN's", "program": "The DFT code and BoltzTraP2 26.3.1"}, "notes": ["BoltzTraP2 interpolated the bands from 66 k-points that symmetry leaves distinct, and misses further points near the edges by about 2 meV.", "Each mass is that of one parabolic band with as many holes and the same conductivity or Seebeck coefficient.", "The values without an axis are for grains of all orientations side by side.", "While one sign of carrier conducts, the coefficient depends on how the relaxation time changes with energy, and not on its length. The second set of values has scattering in proportion to the density of states, which in doped crystals missed measurements by more, nearly always falling short, and sometimes had the wrong sign.", "Doping only moves the Fermi level in the static crystal's bands, which is crude at 10²¹ per cm³. Phonon drag and polarons are left out, and whether the crystal can be so doped or so heated isn't calculated.", "The remaining notes are on the crystal's structure and ground state.", "The gap in r²SCAN is typically 20 to 30% too narrow, by our tests."], "caution": "Some of these results are doubtful; see the notes after them.", "structure": {"cell": {"a": 5.999, "c": 24.889}, "sites": [["Ba", "3a", 0, 0, 0], ["Ba", "6c", 0, 0, 0.4183], ["Lu", "6c", 0, 0, 0.157], ["Lu", "6c", 0, 0, 0.2819], ["O", "9d", 0.5498, 0, 0], ["O", "18f", 0.0121, 0.4611, 0.4436]], "relaxed_in": "r²SCAN", "starting_structure": "a calculated one from the Open Quantum Materials Database"}, "values": {"net_doping_per_cm3": [1e+18, 1e+19, 1e+20, 1e+21], "seebeck_coefficient_microvolt_per_K": {"300 K": [594, 398, 220, 99], "600 K": [750, 552, 357, 179], "900 K": [829, 631, 434, 245]}, "seebeck_coefficient_with_scattering_by_density_of_states_microvolt_per_K": {"300 K": [492, 296, 109, -34], "600 K": [638, 439, 243, 58], "900 K": [716, 517, 320, 128]}, "seebeck_coefficient_by_axis_microvolt_per_K": {"a": {"300 K": [637, 441, 265, 130], "600 K": [786, 588, 391, 208], "900 K": [857, 660, 462, 270]}, "c": {"300 K": [575, 378, 198, 74], "600 K": [723, 525, 330, 153], "900 K": [801, 603, 406, 217]}}, "conductivity_over_relaxation_time_1e18_per_ohm_m_s": {"300 K": [0.014, 0.14, 1.2, 6.1], "600 K": [0.0048, 0.048, 0.46, 3.6], "900 K": [0.0028, 0.028, 0.28, 2.5]}, "conductivity_over_relaxation_time_by_axis_1e18_per_ohm_m_s": {"a": {"300 K": [0.0065, 0.064, 0.59, 4.2], "600 K": [0.0031, 0.031, 0.3, 2.6], "900 K": [0.0021, 0.021, 0.21, 2.0]}, "c": {"300 K": [0.029, 0.28, 2.4, 10], "600 K": [0.0082, 0.082, 0.78, 5.6], "900 K": [0.0043, 0.043, 0.42, 3.5]}}, "fermi_level_below_the_valence_band_top_eV": {"300 K": [-0.11, -0.05, 0.01, 0.09], "600 K": [-0.33, -0.21, -0.09, 0.03], "900 K": [-0.58, -0.4, -0.22, -0.04]}, "conductivity_mass_in_electron_masses": {"300 K": [2.0, 2.0, 2.4, 4.6], "600 K": [5.8, 5.9, 6.1, 7.8], "900 K": [9.9, 9.9, 10, 11]}, "seebeck_mass_in_electron_masses": {"300 K": [2.2, 2.2, 2.5, 3.6], "600 K": [3.6, 3.7, 3.7, 4.0], "900 K": [4.5, 4.5, 4.5, 4.7]}, "highest_power_factor_over_relaxation_time_1e10_W_per_m_K2_s": {"300 K": 6.9, "600 K": 12, "900 K": 15}, "doping_at_that_power_factor_per_cm3": {"300 K": 4e+20, "600 K": 1e+21, "900 K": 1e+21}, "seebeck_coefficient_at_that_power_factor_microvolt_per_K": {"300 K": 140, "600 K": 179, "900 K": 245}, "gap_of_these_bands_eV": 4.66}, "ground_state": {"method": "r²SCAN", "program": "dft", "energy_above_hull_meV_per_atom": 8, "magnetic_order": "none"}, "notes_on_the_results": {"notes": ["The bands are r²SCAN's, corrected by a fit to HSE06's own levels at 58 k-points. Near the edges the fit misses a point that is left out of it by about 19 meV, on average.", "The bands have a gap of 4.66 eV, against a gap of 3.41 eV in r²SCAN with spin–orbit coupling.", "Within 0.3 eV of their top, the valence bands have maxima at Γ (one valley), at the zone-boundary point k = (0, 0, 1.5) (one valley, with one spin, 0.12 eV lower), at the zone-boundary point k = (0, 0, 1.5) (one valley, 0.15 eV lower), at the zone-boundary point k = (0, 0.5, 1) (3 valleys, 0.26 eV lower) and further off at other points. Here k is in the reciprocal axes of the conventional cell. Near the valence band's top the fit misses one of HSE06's own levels by 125 meV, so a valley there may be only the fit's, and the holes' masses and coefficients may be well off. Valleys with a barrier of under 15 meV between them count as one. Where the coupling parts the spins, a valley that is named for a point may lie beside it.", "The highest power factor is sought among the dopings of 10¹⁷ to 10²¹ per cm³ that give the coefficient the carriers' own sign, and leave the Fermi level within 0.5 eV of the gap. At 600 and 900 K it is still rising at one of those limits.", "The remaining notes are on the crystal's structure and ground state.", "The crystal lies 8 meV per atom above another structure of this formula, one from the Materials Project in space group R3."], "on_the_method": {"known_error": "In our only tests with gaps over 1 eV in r²SCAN, on three oxides and TiCoSb, whose gaps reach 2.2 eV, it fell short of all 14 measured coefficients, typically by a third."}}, "run_times": {"this_property": ["r²SCAN+SOC single point with band energies, 5 runs (16 atoms, 49 k-points): from 19 s (bands at 4 k-points) to 59 s (bands at 77 k-points) on 16 vCPUs (AMD EPYC), summing to 2.6 min.", "Gaussian-process model of a hybrid's correction to the bands, 5 runs: 1 to 3 s each on 4 vCPUs (AMD EPYC), summing to 9 s.", "HSE06+SOC single point with band energies, 5 runs (16 atoms, 16 k-points, light settings): from 1.9 min (bands at 9 k-points) to 3.2 min (bands at 12 k-points) on 32 vCPUs (AMD EPYC), summing to 13 min.", "BoltzTraP2, band interpolation and Boltzmann transport (16 atoms, 52 bands, 66 irreducible k-points): 12 s on 4 vCPUs (AMD EPYC).", "BoltzTraP2, band interpolation and search for valleys (16 atoms, 52 bands, 66 irreducible k-points): 3 s on 4 vCPUs (AMD EPYC).", "Together these used 7.6 vCPU-hours."]}}